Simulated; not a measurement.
{"formula": "NaGdTiO4", "space_group": "Pbcm", "property": "magnetic ground state among collinear orders", "method": {"name": "r²SCAN", "program": "dft", "known_error": "On compounds whose moments are Gd's in our tests, it told rightly whether a magnet has a net moment or is an antiferromagnet in 74 of 88, and gave a net moment to 14 of the 68 antiferromagnets. Its competing phases and elements may have used one too. Put on one zero, their energies agreed within 0.13 meV per atom in nine of ten, but about one magnetic run in fifty ended in another state."}, "notes": ["The moments are spins alone, and a site's is that within a sphere whose radius is about 0.4 of its atom's shortest bond.", "In a wide-gap oxide of Ti, V, Nb, Ta, Mo or W, the gap in r²SCAN is typically 0 to 15% below the measured edge of absorption, by our tests."], "caution": "Some of these results are doubtful; see the notes after them.", "values": {"magnetic_order": "antiferromagnetic", "kind_of_order_is_decided_in_this_method": true, "net_moment_μB_per_formula_unit": 0.0, "site_moments_μB": {"Gd": [6.83, -6.83]}, "list_of_orders": [{"order": "the ground state's order (spins opposed in all of the Gd–Gd pairs at 3.60 Å, all at 3.77 Å, none at 3.80 Å, none at 5.25 Å and all at 10.22 Å)", "energy_meV_per_magnetic_atom": -2.6}, {"order": "spins opposed in all of the Gd–Gd pairs at 3.60 Å, all at 3.77 Å, none at 3.80 Å, none at 5.25 Å and none at 10.22 Å", "energy_meV_per_magnetic_atom": -2.6}, {"order": "spins opposed in all of the Gd–Gd pairs at 3.60 Å, none at 3.77 Å, all at 3.80 Å, none at 5.25 Å and none at 10.22 Å", "energy_meV_per_magnetic_atom": -2.4}, {"order": "spins opposed in all of the Gd–Gd pairs at 3.60 Å, none at 3.77 Å, all at 3.80 Å, none at 5.25 Å and all at 10.22 Å", "energy_meV_per_magnetic_atom": -2.4}, {"order": "spins opposed in half of the Gd–Gd pairs at 3.60 Å, half at 3.77 Å, all at 3.80 Å, all at 5.25 Å and half at 10.22 Å", "energy_meV_per_magnetic_atom": -2.3}, {"order": "parallel spins", "energy_meV_per_magnetic_atom": 0}]}, "structure": {"cell": {"a": 12.571, "b": 5.353, "c": 5.252}, "sites": [["Na", "4d", 0.0854, 0.0016, 0.25], ["Gd", "4d", 0.3929, 0.0203, 0.25], ["Ti", "4d", 0.2329, 0.5073, 0.25], ["O", "4c", 0.2564, 0.25, 0], ["O", "4c", 0.7181, 0.25, 0], ["O", "4d", 0.0951, 0.5399, 0.25], ["O", "4d", 0.4334, 0.4417, 0.25]], "relaxed_in": "r²SCAN", "starting_structure": "a calculated one from the Materials Project"}, "ground_state": {"method": "r²SCAN", "program": "dft", "energy_above_hull_meV_per_atom": 13}, "notes_on_the_results": {"notes": ["By their coarse meshes of k-points, the list's energies can be several meV off.", "Spins are opposed in all of the Gd–Gd pairs at 3.60 Å and in all at 3.77 Å. The spins form alternating (001) layers, 2.6 Å apart. The pairs that O bridges at over 140° are Gd–O–Gd at 5.25 Å (156°), all parallel.", "This is the lowest state found from 14 collinear starts. The list's distances and energies, per Gd, are from rougher runs with fewer k-points, on the structure relaxed from parallel spins. With the full k-points, and relaxed only where that promised a gain, this state lies 2.6 meV per Gd below parallel spins. Relaxing this order promised next to no gain, so its structure is the one to which the parallel start relaxed. The list leaves out further states, from −2.1 up."]}}